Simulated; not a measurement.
{"formula": "ZnS", "space_group": "F-43m", "property": "barrier to an ion's migration", "of": {"ion": "S", "charge": -2, "mechanism": "vacancy", "path": "the easiest"}, "method": {"name": "a search for hops in the learned potential PET-MAD, which gave no path to be calculated in r²SCAN", "program": "UPET 0.3.1 and ASE 3.30", "known_error": "For doubly charged ions in crystals without moments we have compared only four barriers with measurements, which plain r²SCAN missed by 0.1 to 0.3 eV, three of them too low."}, "notes": ["Within one search, any second potential only recalculates the energies, with no atom moved, and its figures aren't given here.", "The remaining notes are on the crystal's structure and ground state.", "The gap in r²SCAN is typically 20 to 30% too narrow, by our tests."], "structure": {"cell": {"a": 5.39}, "sites": [["Zn", "4a", 0, 0, 0], ["S", "4c", 0.25, 0.25, 0.25]], "relaxed_in": "r²SCAN", "starting_structure": "a measured one from the Crystallography Open Database"}, "values": {"barrier_eV": null}, "ground_state": {"method": "r²SCAN", "program": "dft", "energy_above_hull_meV_per_atom": 0, "magnetic_order": "none"}, "notes_on_the_results": {"notes": ["No barrier is given, since in the learned potential PET-MAD the atoms round the vacancy rearrange too far for it to be followed from site to site. That rests on structures that the potential relaxed and DFT didn't."]}, "run_times": {"this_property": ["The learned potential PET-MAD, relaxations and nudged elastic bands for a vacancy's hops, unfinished (53 atoms): 58 s on 16 vCPUs (AMD EPYC)."]}}